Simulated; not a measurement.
{"formula": "Sc3Zr5N8", "space_group": "R-3m", "property": "relaxed structure and formation energy", "method": {"name": "r²SCAN", "program": "dft", "known_error": "On compounds other than oxides and halides in our tests, it missed measured formation enthalpies by 0.06 eV per atom and volumes by 1.6% on average. Its competing phases and elements may have used any of our builds. Put on one zero, their energies agreed within 0.13 meV per atom in nine of ten, but about one magnetic run in fifty ended in another state."}, "notes": ["A learned potential took the relaxation's first steps, and DFT finished it. No distortion of lower symmetry was looked for, except any that an order of spins or orbitals brings, so the crystal may be unstable against one.", "The hull is built from a list of measured and predicted phases of these elements, in the same method. Most of those were relaxed by a learned potential and then loosely by DFT, which in a few left the potential's cell as it was.", "In our tests the cohesive energies of 22 transition metals missed by 0.4 eV per atom on average, and a compound carries its elements' errors in proportion.", "The states at the Fermi level are averaged over about 0.1 eV.", "A label such as Zr1 counts that element's sites, in the structure's order.", "The formation energy is relative to hcp Sc (ferromagnetic in r²SCAN, unlike the real metal; the moments lower that metal by about 40 meV per Sc atom), ω-Zr (lower in r²SCAN than its usual form) and N₂ molecules.", "Our list of phases has no other structure of this formula, so none was compared."], "values": {"formation_energy_eV_per_atom": -2.06, "energy_above_hull_meV_per_atom": 7, "cohesive_energy_eV_per_atom": 6.99, "band_gap_eV": 0.0, "states_at_fermi_level_per_eV_per_atom": 0.24, "unenhanced_sommerfeld_coefficient_mJ_per_K2_per_mol_of_atoms": 0.56, "density_g_per_cm3": 6.19, "volume_Å3_per_atom": 11.79, "magnetic_order": "none", "dimensions_of_bonding": 3, "is_polar": false, "nearest_neighbours_Å": {"Sc–N": 2.27, "Zr–N": 2.28}, "neighbours": {"Sc": "6 N at 2.27 Å, 4 Sc at 3.22 Å and 8 Zr at 3.22 Å [ScN₆ octahedron]", "Zr1": "6 N at 2.28 Å, 6 Zr at 3.22 Å and 6 Sc at 3.22 Å [ZrN₆ octahedron]", "Zr2": "6 N at 2.28 Å, 6 Sc at 3.22 Å and 6 Zr at 3.22 Å [ZrN₆ octahedron]", "Zr3": "6 N at 2.28 Å, 8 Zr at 3.22 Å and 4 Sc at 3.22 Å [ZrN₆ octahedron]", "N1": "3 Sc at 2.27 Å and 3 Zr at 2.28 Å", "N2": "2 Sc at 2.27 Å and 4 Zr at 2.28 Å"}, "lowest_mixture_of_other_formulas": [{"formula": "ScZrN2", "space_group": "P4/mmm", "share_of_atoms": 0.75, "formation_energy_eV_per_atom": -2.106, "structure_is_from": "OQMD"}, {"formula": "ZrN", "space_group": "P6_3/mmc", "share_of_atoms": 0.25, "formation_energy_eV_per_atom": -1.953, "structure_is_from": "our own calculations"}], "energy_above_that_mixture_meV_per_atom": 7}, "structure": {"cell": {"a": 6.433, "c": 15.79}, "sites": [["Sc", "9d", 0.5, 0, 0.5], ["Zr", "3a", 0, 0, 0], ["Zr", "3b", 0, 0, 0.5], ["Zr", "9e", 0.5, 0, 0], ["N", "6c", 0, 0, 0.2498], ["N", "18h", 0.1661, 0.8339, 0.084]], "relaxed_in": "r²SCAN", "before_relaxation": {"source": "a calculated one from the Alexandria database", "space_group": "R-3m", "cell": {"a": 6.47, "c": 15.887}, "sites": [["Sc", "9d", 0.5, 0, 0.5], ["Zr", "3a", 0, 0, 0], ["Zr", "3b", 0, 0, 0.5], ["Zr", "9e", 0.5, 0, 0], ["N", "6c", 0, 0, 0.2493], ["N", "18h", 0.1656, 0.8344, 0.0843]]}}, "notes_on_the_results": {"notes": ["Through its 6 N, Sc shares edges with 4 Sc and 8 Zr, and corners with 6 Zr. Through their 6 N, Zr1 and Zr2 each share edges with 6 Sc and 6 Zr, and corners with 6 Zr (Zr–N–Zr 179°). Through its 6 N, Zr3 shares edges with 4 Sc and 8 Zr, and corners with 6 Sc.", "The ZrN in the mixture lies 16 meV per atom below a measured form, which is in space group Fm-3m (COD 1538058).", "The relaxed crystal is itself among the listed phases, one from Alexandria.", "No lower state came from starting with parallel spins."]}, "run_times": {"relaxation_and_ground_state": ["The learned potential PET-MAD, first guess at the structure, which DFT may not use (16 atoms): 10 s on 4 vCPUs (AMD EPYC).", "r²SCAN single point, 4 runs (16 atoms): from 10 s to 19 s (both of those: 6×6×6 k-mesh, spin-polarised, light settings) on 4 vCPUs (AMD EPYC), summing to 51 s.", "r²SCAN single point (16 atoms, 8×8×8 k-mesh): 11 s on 16 vCPUs (AMD EPYC).", "r²SCAN relaxation, 2 runs (16 atoms): 6 s (6×6×6 k-mesh, 5 steps) and 12 s (8×8×8 k-mesh, 4 steps) on 16 vCPUs (AMD EPYC).", "r²SCAN single point with band energies (16 atoms, 6×6×6 k-mesh, bands at 116 k-points): 9 s on 16 vCPUs (AMD EPYC).", "Together these used 14 vCPU-minutes."]}}